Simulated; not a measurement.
{"formula": "ZnSc2(SeO3)4", "space_group": "Pc", "property": "orbital make-up of the electronic states", "method": {"name": "r²SCAN, with Löwdin's projections of the states", "program": "our DFT code", "known_error": "In our tests on 61 crystals, our DFT code and VASP agreed within 0.05 eV on a centre and 1 point on a share nine times in ten, but another choice of orbitals often changes a share by 10 to 60% of itself, and typically moves a centre by 0.1 eV, or by 0.3 for an early metal's d and 0.7 for a metal's p."}, "notes": ["Our DFT code projects the states on free atoms' orbitals, made orthogonal by Löwdin's method, and our own script averages over energy, so counts and shares are approximate.", "A shell's centre is the mean energy of the middle 80% of its filled states, over all its element's atoms, and its marks are the means around their 10% and 90% points. Its count includes its share of the bonds, so a formally empty shell has one too.", "What a shell has below the lowest energy that is counted, as in the 2s bands of N, O and F, is left out, so its count can be short.", "In our tests against measurement (in arXiv:1505.05245 and arXiv:2007.11150), r²SCAN put the d states of Zn and Cd 1.6 to 3.2 eV too high.", "Energies are from the valence-band top, and states are counted down to −12 eV, or −17 for Zn 3d. A shell may have gaps between its marks, so its centre is a mean and needn't be a level. Weight in a distant band can pull a mark far out, and the centre too.", "The shares of the highest filled and the lowest empty state are means over any states that are degenerate with them. Those within 0.3 eV can differ, since a flatter band nearby can outweigh that state.", "The rest of the states lies in shells that aren't named, such as most elements' outer s, or in no orbital, as between the atoms. Most metals' empty p shells aren't projected on, so their neighbours' counts and shares take in part of that weight.", "The d shell of Sc is wide enough to take in part of the neighbours' states, so its weight in the filled states can be too high.", "These states are calculated without spin–orbit coupling, which would split Se 4p.", "The remaining notes are on the crystal's structure and ground state.", "The gap in r²SCAN is typically 20 to 30% too narrow, by our tests."], "values": {"filled_shells": {"Zn 3d": {"electrons_per_atom": 9.9, "centre_eV": -4.58, "lower_mark_eV": -5.9, "upper_mark_eV": -2.8}, "Sc 3d": {"electrons_per_atom": 1.2, "centre_eV": -3.14, "lower_mark_eV": -6.9, "upper_mark_eV": -1.0}, "Se 4p": {"electrons_per_atom": 2.1, "centre_eV": -4.73, "lower_mark_eV": -6.4, "upper_mark_eV": -1.1}, "O 2p": {"electrons_per_atom": 4.9, "centre_eV": -2.65, "lower_mark_eV": -6.2, "upper_mark_eV": -0.7}}, "shares_within_0.3_eV_of_the_valence_band_top_percent": {"O 2p": 73, "Se 4p": 11, "Sc 3d": 2, "Zn 3d": 1, "the rest": 13}, "shares_within_0.3_eV_of_the_conduction_band_bottom_percent": {"Se 4p": 36, "Sc 3d": 35, "O 2p": 13, "the rest": 16}, "shares_of_the_highest_filled_state_percent": {"O 2p": 72, "Se 4p": 12, "Sc 3d": 2, "Zn 3d": 1, "the rest": 13}, "shares_of_the_lowest_empty_state_percent": {"Se 4p": 36, "Sc 3d": 36, "O 2p": 11, "the rest": 16}}, "structure": {"cell": {"a": 8.426, "b": 8.253, "c": 8.334, "beta": 93.22}, "sites": [["Zn", "2a", 0.0007, 0.1003, 0.002], ["Sc", "2a", 0.1553, 0.2647, 0.4084], ["Sc", "2a", 0.6503, 0.2318, 0.9068], ["Se", "2a", 0.333, 0.0628, 0.1166], ["Se", "2a", 0.4802, 0.4457, 0.5841], ["Se", "2a", 0.7532, 0.177, 0.3171], ["Se", "2a", 0.9581, 0.3957, 0.7093], ["O", "2a", 0.0243, 0.4612, 0.3414], ["O", "2a", 0.128, 0.3111, 0.6525], ["O", "2a", 0.1736, 0.1847, 0.166], ["O", "2a", 0.2198, 0.0187, 0.4589], ["O", "2a", 0.3821, 0.3435, 0.4299], ["O", "2a", 0.444, 0.1978, 0.0252], ["O", "2a", 0.5802, 0.289, 0.6758], ["O", "2a", 0.629, 0.4671, 0.9847], ["O", "2a", 0.6419, 0.0136, 0.3429], ["O", "2a", 0.8028, 0.1578, 0.1191], ["O", "2a", 0.8955, 0.2502, 0.842], ["O", "2a", 0.9319, 0.1222, 0.4137]], "relaxed_in": "r²SCAN", "starting_structure": "a guess, made by putting other elements into another crystal's structure, and relaxing or resizing it with learned potentials"}, "ground_state": {"method": "r²SCAN", "program": "our DFT code", "energy_above_hull_meV_per_atom": 0, "magnetic_order": "none"}, "run_times": {"this_property": ["Our DFT code, r²SCAN single point with density of states (38 atoms, 3×3×3 k-mesh, 7×7×7 k-mesh for the density of states): 3.1 min on 16 vCPUs (AMD EPYC)."]}}